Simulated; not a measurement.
{"formula": "LiCl", "space_group": "Fm-3m", "property": "relaxed structure and ground state", "method": {"name": "vdW-DF2", "program": "VASP 6.6.1", "in_general": "The crystal is relaxed with density functional theory in VASP, a plane-wave PAW code, using vdW-DF2, a nonlocal van der Waals functional, with spin. DFT starts from a learned potential's guess (PET-MAD or PET-OMat) where that lies near the starting structure, and from the starting structure too where the guess goes far. A few collinear magnetic orders are tried wherever a moment survives, and the relaxation keeps the starting symmetry unless such an order lowers it. All this is at 0 K, for perfectly ordered crystals, without zero-point energy, spin–orbit coupling or a Hubbard U. VASP gives the energies, forces and stresses, and our own optimiser moves the atoms and the cell, with the stress corrected for the finite cutoff."}, "structure": {"cell": {"a": 5.199}, "sites": [["Li", "4a", 0, 0, 0], ["Cl", "4b", 0.5, 0.5, 0.5]], "relaxed_in": "vdW-DF2", "starting_structure": "a measured one from the Crystallography Open Database", "before_relaxation": {"space_group": "Fm-3m", "cell": {"a": 5.143}, "sites": [["Li", "4a", 0, 0, 0], ["Cl", "4b", 0.5, 0.5, 0.5]]}}, "values": {"volume_Å3_per_atom": 17.56, "density_g_per_cm3": 2.0, "formation_energy_eV_per_atom": -2.133, "band_gap_eV": 6.18, "least_direct_gap_eV": 6.18, "magnetic_order": "none"}, "measured": ["Measured at an unlisted temperature: a = 5.143 Å (Physikalische Zeitschrift 24, 209, 1923; COD 1010326). Cells that old were often given in kX units, and so may be 0.2% too short. The relaxed volume is 3.3% larger."], "notes_on_the_results": {"notes": ["Relaxed LiCl: space group Fm-3m, 2 atoms in the primitive cell, 17.56 Å³ per atom, 2.00 g/cm³", "Neighbours: Li has 6 Cl at 2.60 Å [LiCl₆ octahedron]. Cl has 6 Li at 2.60 Å. The shortest Li–Li distance is 3.68 Å.", "Formation energy: −2.133 eV per atom, from bcc Li (space group Im-3m) and Cl₂ molecules.", "Magnetism: no moments survive from a start with parallel spins.", "Band gap (vdW-DF2): 6.18 eV, direct, at Γ. The valence bands are as high at a point near k = (0.12, 0.12, 0), to within 0.01 eV. Here k is in the reciprocal axes of the conventional cell."]}, "run_times": {"this_calculation": ["VASP, vdW-DF2 single point, 2 runs (2 atoms): 9 s (8×8×8 k-mesh) and 10 s (5×5×5 k-mesh, spin-polarised, light settings) on 16 vCPUs.", "The learned potential PET-OMat, finite-difference Hessian to precondition DFT's relaxation (2 atoms): 10 s on 4 vCPUs (AMD EPYC).", "VASP, vdW-DF2 relaxation (2 atoms, 5×5×5 k-mesh, 3 steps): 16 s on 16 vCPUs (AMD EPYC).", "VASP, vdW-DF2 single point with band energies (2 atoms, 6×6×6 k-mesh, bands at 77 k-points): 11 s on 16 vCPUs (AMD EPYC).", "Together these used 13 vCPU-minutes."]}}